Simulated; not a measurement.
{"formula": "Na2Te", "space_group": "Fm-3m", "property": "large polarons", "method": {"name": "r²SCAN+rVV10, by Fröhlich's model and Feynman's solution of it, from the band masses, the Born charges and the vibrations at Γ, with the response to a field in r²SCAN", "program": "dft", "known_error": "In our tests on six simple semiconductors and halides, the electrons' coupling lay within 20% of the value that follows from measurements in five (listed by Devreese, arXiv:cond-mat/0004497) and was half of it in CuCl (whose measured phonon we took from memory), and holes, edges of d or f bands and compounds of Pb, Bi or Po weren't tested."}, "notes": ["Spin–orbit coupling is left out. Where an edge is made of the levels of Te, other than s levels, it can change that carrier's mass severalfold, and the other values change with the mass.", "Masses are in electron masses, at the polar phonons' energy from each band edge, and α is the Fröhlich coupling. The model leaves out short-range forces, which can trap a carrier whatever its α.", "The remaining notes are on the crystal's structure and ground state.", "The gap in r²SCAN+rVV10 is typically 20 to 30% too narrow, by our tests.", "With spin–orbit coupling a gap in r²SCAN+rVV10 is usually too narrow, so it needn't be nearer the real one than the gap without."], "caution": "The crystal's structure or ground state is in some doubt; see the notes after the results.", "values": {"electron_frohlich_coupling": 1.26, "electron_polaron_binding_meV": 30, "electron_polaron_mass_m_e": 0.3, "hole_frohlich_coupling": 3.58, "hole_polaron_binding_meV": 89, "hole_polaron_mass_m_e": 4.8, "mean_longitudinal_polar_phonon_meV": 24}, "structure": {"cell": {"a": 7.24}, "sites": [["Na", "8c", 0.25, 0.25, 0.25], ["Te", "4a", 0, 0, 0]], "relaxed_in": "r²SCAN+rVV10", "starting_structure": "a measured one from the Crystallography Open Database"}, "ground_state": {"method": "r²SCAN+rVV10", "program": "dft", "energy_above_hull_meV_per_atom": 0, "magnetic_order": "none"}, "notes_on_the_results": {"notes": ["ε∞ is 3.89 and ε₀ is 6.70, and 1/ε∞ − 1/ε₀, as a mean over directions, is 0.108. The longitudinal polar modes that screen most lie at about 24 meV.", "Electrons, at Γ: the conductivity mass is 0.24, and α uses ⟨√m⟩² = 0.24. Summed over the polar modes, α is 1.26, and with a mean phonon of 24 meV the length √(ħ/2mω) is 26.2 Å. The polaron is bound by 30.2 meV, and its mass is 0.30.", "Holes, at Γ: the conductivity mass is 1.8, and α uses ⟨√m⟩² = 1.9, over 3 bands. Summed over the polar modes, α is 3.58, and with a mean phonon of 24 meV the length √(ħ/2mω) is 9.2 Å. The polaron is bound by 88.8 meV, and its mass is 4.8. With the band's anisotropy, the coupling is taken to add to the polaron's mass as α = 4.07 would in a round band. The bands' mixing, which is left out, would make the polaron heavier. By direction and band, the masses run from about 0.27 to 10 or more, so one mass stands for them only roughly.", "The remaining notes are on the crystal's structure and ground state.", "Learned potentials relaxed some other structures of this formula and put them higher, and DFT didn't calculate them, so one may still be lower."]}, "run_times": {"this_property": ["r²SCAN+rVV10 finite-difference Γ-point phonons with their ground state (3 atoms, 6×6×6 k-mesh): 14 s on 4 vCPUs (AMD EPYC).", "r²SCAN DFPT permittivity and Born charges with their ground state (3 atoms, 6×6×6 k-mesh, further k-points of its own for the field's response): 15 s on 4 vCPUs (AMD EPYC).", "r²SCAN+rVV10 single point with band energies (3 atoms, 5×5×5 k-mesh, bands at 49 k-points): 4 s on 4 vCPUs (AMD EPYC).", "Together these used 2.2 vCPU-minutes."]}}